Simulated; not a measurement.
{"formula": "FeRh8", "space_group": "I4/mmm", "property": "orbital make-up of the electronic states", "method": {"name": "r²SCAN, with Löwdin's projections of the states", "program": "our DFT code", "known_error": "In our tests on 61 crystals, our DFT code and VASP agreed within 0.05 eV on a centre and 1 point on a share nine times in ten, but another choice of orbitals often changes a share by 10 to 60% of itself, and typically moves a centre by 0.1 eV, or by 0.3 for an early metal's d and 0.7 for a metal's p."}, "notes": ["Our DFT code projects the states on free atoms' orbitals, made orthogonal by Löwdin's method, and our own script averages over energy, so counts and shares are approximate.", "A shell's centre is the mean energy of the middle 80% of its filled states, over all its element's atoms, and its marks are the means around their 10% and 90% points. Its count includes its share of the bonds, so a formally empty shell has one too.", "Energies are from the Fermi level, and states are counted down to −12 eV. A shell may have gaps between its marks, so its centre is a mean and needn't be a level. Weight in a distant band can pull a mark far out, and the centre too.", "Densities of states are of both spins, and are converged to about 5%, except beside narrow peaks and in dips. Those at the Fermi level are averaged over about 0.1 eV, so beside a steep edge they take in its tail.", "The rest of the states lies in shells that aren't named, such as most elements' outer s, or in no orbital, as between the atoms. Most metals' empty p shells aren't projected on, so their neighbours' counts and shares take in part of that weight.", "The remaining notes are on the crystal's structure and ground state.", "r²SCAN puts the magnetic metals Cr, Fe and Co too low in energy beside many of their compounds, so one that has been made can seem unstable, most of all where that element is among its competing phases.", "r²SCAN can give a metal moments that are too large, or that the real one lacks, and can choose the wrong order."], "structure": {"cell": {"a": 8.039, "c": 3.788}, "sites": [["Fe", "2a", 0, 0, 0], ["Rh", "8h", 0.3347, 0.3347, 0], ["Rh", "8i", 0.3323, 0, 0]], "relaxed_in": "r²SCAN", "starting_structure": "a calculated one from the Alexandria database"}, "values": {"filled_shells": {"Fe 3d": {"electrons_per_atom": 6.4, "centre_eV": -3.66, "lower_mark_eV": -5.5, "upper_mark_eV": -1.0}, "Rh 4d": {"electrons_per_atom": 8.2, "centre_eV": -3.08, "lower_mark_eV": -5.5, "upper_mark_eV": -0.7}}, "states_at_the_fermi_level_per_eV_per_atom": 1.24, "mean_states_per_eV_per_atom_in_ranges_from_the_fermi_level": {"−1.5 to 0 eV": 1.25, "−0.3 to 0 eV": 1.14, "0 to 0.3 eV": 1.33, "0 to 1.5 eV": 1.13}, "shares_at_the_fermi_level_percent": {"Rh 4d": 90, "Fe 3d": 5, "the rest": 6}, "states_at_the_fermi_level_per_eV_per_atom_of_its_element": {"Fe 3d": 0.53, "Rh 4d": 1.25}}, "ground_state": {"method": "r²SCAN", "program": "our DFT code", "energy_above_hull_meV_per_atom": 35, "magnetic_order": "ferromagnetic"}, "notes_on_the_results": {"notes": ["Within 1.5 eV of the Fermi level the density of states, per eV and atom and averaged over about 0.1 eV, is highest (1.41) at −1.30 eV. Within 1.5 eV of the Fermi level it is lowest (0.36) at the upper end of that range."]}, "run_times": {"this_property": ["Our DFT code, r²SCAN single point with density of states (9 atoms, 10×10×10 k-mesh, 19×19×19 k-mesh for the density of states, spin-polarised): 54 s on 16 vCPUs (AMD EPYC)."]}}